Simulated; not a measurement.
{"formula": "BaMg4Ge2", "space_group": "P4_2/mnm", "property": "optical response and colour of a metal", "method": {"name": "r²SCAN", "program": "dft", "known_error": "In our tests on 21 metals, its reflectance near 633 nm missed the measured one by 4 percentage points in the median, but by 19 to 28 in copper, TiN and AuAl₂, and in an earlier test by 38 in VN."}, "notes": ["The spectrum is that of independent particles, without local fields or spin–orbit coupling. The free electrons' damping isn't calculated, but taken as 0.1 eV. The transitions between bands are smeared by 0.1 eV, and their lifetimes, which would smooth peaks and dips, are left out.", "A reflectance is a flat surface's at normal incidence, and the colour is that of its mirror reflection in daylight. They and ε are means over polarisations. The film is free-standing and has that mean ε, and the sunlight is AM1.5G. The sphere is far smaller than the wavelength, and a value for a range is a mean over photon energy. The dip is the lowest clear local minimum from 390 to 750 nm, and its place is only rough.", "The lowest plasmon is taken as the first energy at which ε₁ rises through zero with an ε₂ under 2, or under 5 if that zero is sharp. The strongest peak of energy loss can lie far higher. Over 8 eV ε₁ often grazes zero, so the plasmon can be many eV wide, and another zero could have counted. Its energy hasn't been tested against measurement."], "values": {"unscreened_plasma_energy_of_free_electrons_eV": 2.93, "least_unscreened_plasma_energy_over_polarisations_eV": 2.59, "polarisation_of_plasmon_and_onset": "across c", "lowest_plasmon_eV": 11.81, "interband_onset_eV": null, "reflectance_percent": {"450 nm": 54, "550 nm": 58, "633 nm": 54, "650 nm": 55}, "permittivity_at_633_nm": {"ε1": 3.5, "ε2": 23}, "dip_in_reflectance": {"wavelength_nm": 440, "reflectance_percent": 54}, "interband_ε2": {"0.5 eV": 38, "0.75 eV": 26, "1 eV": 19, "1.25 eV": 24, "1.5 eV": 24, "2 eV": 23, "3 eV": 15, "5 eV": 5.2}, "colour_CIELAB": {"L*": 80, "a*": -4, "b*": 2, "C*": 5}, "sunlight_absorbed_by_an_opaque_piece_percent": 45, "daylight_through_a_10_nm_film_percent": 19, "width_of_hyperbolic_range_eV": 0.0, "absorption_of_a_small_sphere_in_water_um2_per_um3": {"400 to 700 nm": 14, "700 to 1350 nm": 4.4}, "mean_interband_ε2_from_800_to_2500_nm": 25}, "structure": {"cell": {"a": 8.763, "c": 4.414}, "sites": [["Ba", "2a", 0, 0, 0], ["Mg", "8i", 0.164, 0.5864, 0], ["Ge", "4f", 0.2826, 0.2826, 0]], "relaxed_in": "r²SCAN", "starting_structure": "a calculated one from the Alexandria database"}, "ground_state": {"method": "r²SCAN", "program": "dft", "energy_above_hull_meV_per_atom": 51, "magnetic_order": "none"}, "notes_on_the_results": {"notes": ["The free electrons' plasma energy is 2.93 eV (3.1 across c and 2.6 along c). The plasmon is given for light polarised across c, where the crystal conducts best. That polarisation's ε₁ first rises through zero at 0.87 eV, but with an ε₂ of 28 that is too damped to count as a plasmon. The lowest zero that is sharp, or has little loss, is the plasmon at 11.81 eV.", "Up to 8 eV, the mean ε₂ of the transitions between bands has a local peak of 27 at 1.7 eV. For light polarised across c, the ε₂ of the transitions between bands is already over 1 at 0.3 eV, the lowest energy that is looked at, so no onset is given. A clear window, in which it stays under 1 just above the plasmon, is looked for only where the plasmon lies under 5 eV.", "At 633 nm, by axis, ε is −0.17 + 20i across c and 11 + 29i along c.", "The absorption of a small sphere of it in water has no strong, clear peak between 0.5 and 5 eV, but rises to 100 μm² per μm³ by 5 eV. The sphere's plasmon needs ε₁ near −3.5 and a small ε₂.", "From 0.59 eV to 0.86 eV, ε₁ is negative for one polarisation and positive for another, and that is the widest of several such stretches. But to count as hyperbolic it has to be larger in size than ε₂ in both, and no such range is 0.05 eV wide. Within that stretch it comes nearest at 0.65 eV, where ε is −6.0 + 40i across c and 3.0 + 20i along c."]}, "run_times": {"this_property": ["r²SCAN single point with independent-particle optics (14 atoms, 180 k-points, 45-point k-mesh for the optics, 185 bands, k·p interpolation between the k-points): 92 s on 4 vCPUs (AMD EPYC)."]}}